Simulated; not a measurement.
{"film": "amorphous In–Zn oxide (In:Zn = 1:2)", "defect": "one added H", "series": "Added H atoms in amorphous In–Zn oxide (In:Zn = 1:2), from site to site", "method": "Plane-wave PAW DFT in our DFT code, at the one k-point (¼, ¼, ¼) and at the film's own fixed lattice. r²SCAN found the structures, with the middle of a smooth cutoff at 330 eV in the searches and then at 540 eV. HSE06, DD-PBE0 and HISS are single points at those structures, at 510 eV. DD-PBE0 has 1/ε∞ = 0.249 of exact exchange, by the film's calculated ε∞, and HISS is a double range-separated hybrid. An even number of electrons was relaxed without spin, and then tested for a lower magnetic state in r²SCAN, but in the hybrids only at saddles with a narrow gap. \"HSE06, relaxed\" is no single point, but has each structure converged again in HSE06. At each charge DFT relaxed starting structures about the site, and for a full shell that stayed there a learned potential proposed more. The lowest form at the site was taken, which needn't be the lowest in the cell. Where hops were searched, it then settled, step by step, into any lower minimum that it reaches with its electrons kept, either over less than 0.2 eV or, if that minimum is no hop away, by a way no higher than its lowest hop. Values are for the settled form unless they say otherwise. H was searched throughout one sphere, of radius 3.5 Å about an O, so its forms lie at different places. At +1 it's a hydroxyl. At −1 it was searched as H⁻ on metal, and separately as a hydroxyl beside two electrons that metals trap within 4.2 Å of the H, and a level takes the lower of those in each method unless it says otherwise. That second search mostly began by drawing two metals together as the O between them made way. It had no learned potential, hops or settling, so how fast its form arises is unknown, and charge 0 wasn't started from it. A formation energy has the Fermi level at the conduction edge, counts O from ½O₂ and H from ½H₂ at rest, and has Kumagai and Oba's correction for a charge's images. A level (q/q′) is the Fermi level at which those charges tie. Levels are counted from the same method's conduction edge in the perfect cell, with its atoms at rest, so a negative one is in the gap and a positive one in the band. That edge is at Γ, from a 2×2×2 mesh. Electrons that spread over more than a quarter of the atoms are the band's, and give no value. Atoms' shares and charges, lengths and harmonic wavenumbers are r²SCAN's. A free energy adds the ideal gas and three modes for each atom that comes or goes, and no other change in the film's vibrations or edges. To see whether the glass itself had relaxed, each full shell's form was undone, with any missing O put back in the best of up to 25 holes. A form one hop away wasn't, and may include such a gain. It's the end of one of the lowest few hops, and others may end lower. In, Ga and Zn count as bonded to O within 2.65, 2.35 and 2.5 Å, and to H within 2.45, 2.2 and 2.25. A bond to O is broken or made if it passes that by 0.15 Å on both sides. Coordinates are in Å from the O, the vacant site, the H or the middle of two H.", "film's_making": "The film is modelled by 7 cubic, periodic and stoichiometric cells of 156 atoms, with no surface and no hydrogen of their own. A learned potential cooled each from a melt, at 10 K/ps from 1,900 to 700 K, at no pressure. 1 more of this film's cells was dropped for beginning to crystallise. r²SCAN relaxed the cells to zero pressure, though a cube keeps a shear stress of about 1 GPa, and aged them: it put a vacancy (neutral, and +2) or a proton at each O, or a hydride beside each metal atom, relaxed, undid that and relaxed again, and kept any form that was over 0.04 eV lower with no O–O or metal–metal bond. A wider search can still find lower ones. A sputtered or ALD film isn't made so, and its structure may differ.", "known_errors": "At 34 sites r²SCAN's search was repeated with twice the effort and another seed. Of their 60 forms, 49 kept their energy within 0.05 eV. Seven came out lower, by up to 0.4 eV (about 30% of r²SCAN's gap), and four higher, by up to 0.75. Forms in five compositions were relaxed again in cells eight times as large, in r²SCAN at the lower cutoff and with no new search. Some bare vacancies then gave their electrons to the band, and fell by 0.4 to 1.5 eV (30% of r²SCAN's gap or more), so the small cell can hold forms that a film wouldn't. They were all three neutral ones whose filled level lay within 0.3 eV of the conduction edge, three of 13 from there to 0.7, and seven of nine at +1 within 0.6, but none of 13 deeper forms. With electrons kept at the defect, 39 levels moved by 0.05 eV (root mean square; 4% of that gap), and 81 formation energies by 0.06, but 20 others, in which more than five atoms move over 0.5 Å, by 0.18 (15%). At the same structures, 16 r²SCAN levels differed in VASP by 0.04 eV, and 40 formation energies by 0.07 (root mean squares; 3 and 5% of the gap). From each method's conduction edge, 29 levels lay on average 0.57 eV higher in r²SCAN than in the RPA with G₀W₀'s edge, and 0.40 higher in HSE06 (19 and 14% of G₀W₀'s gap). DD-PBE0's and HISS's differed from the RPA's by 2 and 5% of it (root mean squares), though their gaps are 17% wider. Those tests were made before the hydroxyl was searched at −1. With about twice the starts its energy stayed within 0.05 eV at 17 of 24 sites, fell at six, by up to 0.3 eV (about 25% of r²SCAN's gap), and rose at one, by 0.4. A site then also starts from the whole cell's other minima, which lowered about one in eight, by a median of 0.3 eV and up to 1.2. Others may be missed by as much. In cells eight times as large, 20 forms with two electrons trapped beside one H were relaxed again too. Five of the nine whose filled level lay over r²SCAN's conduction edge or within 0.3 eV of it gave them to the band, but none of 11 deeper ones. With their electrons kept, their levels moved by 0.05 eV (root mean square; 3% of r²SCAN's gap). With the hydroxyl, 13 r²SCAN levels differed in VASP by 0.02 eV (2% of the gap), and 11 lay on average 0.57 eV over the RPA's, HSE06's 0.36 over, DD-PBE0's 0.04 under and HISS's 0.06 over (19, 12, 1 and 2% of G₀W₀'s gap). The correction for images puts its whole charge at the H, which by a model of two point charges lowers its level by about 0.02 eV.", "lab_check": "We found no measured thermodynamic level or formation energy of this defect in an amorphous film, so those and their trends with composition are unchecked. r²SCAN and HSE06 make H a shallow donor in crystalline ZnO, In₂O₃ and β-Ga₂O₃, as H or muonium is observed to be, while DD-PBE0 and HISS put its (+1/−1) level 0.3 eV under β-Ga₂O₃'s conduction edge. In dense amorphous InGaZnO₄ each method makes the lowest H⁺ stabler than the lowest H⁻ up to the conduction edge, in all eight cells, and in HSE06 no neutral atom was stable at any of 58 sites, as measured carriers and muons imply. A hydroxyl beside two trapped electrons, which was searched after that check, is stabler than the cell's lowest H⁺ at the edge in one of them in DD-PBE0 and HISS, and in none in r²SCAN or HSE06. With no bar set, H⁻'s filled level there (at the 50 or so sites where it stood out from the valence band) was on average 27% shallower in HSE06 than a measured state that grows with H but may be OH's, and 3 to 6% deeper in HISS and DD-PBE0. Five of hydrogen's harmonic wavenumbers in crystalline ZnO and In₂O₃ were 5.3% from measured ones in r²SCAN (root mean square, with the stretches' anharmonicity taken out), which just misses our bar of 5%. HSE06's gap of amorphous InGaZnO₄ is 21% under measured ones, and DD-PBE0's and HISS's are 8 to 9% over.", "cell": {"atoms": "In24 Zn48 O84", "side_Å": 12.44, "film's_density_g/cm³": 6.17}, "site": "cell 3, site 138, an O that was chosen at random, apart from its cell's others", "cell's_gap_eV": {"r²SCAN": 0.9, "HSE06": 1.99, "DD-PBE0": 2.67, "HISS": 2.89, "HSE06, relaxed": 2.07}, "calculated_static_permittivity_in_the_correction": 14.1, "charges": [{"charge": "+1", "starting_structures": "54, of which 17 went to another place or bonding", "hydrogen_is": "a hydroxyl", "hydrogen": [{"nearest_O_Å": 0.968, "next_O_Å": 2.25, "between_those_O_Å": 3.07, "nearest_O's_metals": "Zn at 1.96 Å (5 O), Zn at 2.02 Å (4 O), Zn at 2.03 Å (4 O)", "Bader_charge_e": 0.59}], "from_the_chosen_site_Å": 3.1, "film's_change": {"furthest_move": "Zn by 1.11 Å", "move_over_0.5_Å": "1 Zn", "bonds_broken": "1 In–O and 1 Zn–O", "bonds_made": "1 Zn–O"}, "atoms_within_3.5_Å_xyz": "H 0.00 0.00 0.00; O 0.30 0.28 -0.88; O -0.87 -1.74 1.12; Zn 0.37 -1.29 -2.05; Zn -2.32 -1.09 -0.02; Zn -0.63 1.80 -1.81; Zn 2.11 1.16 -1.15; Zn 0.36 -1.23 2.56; O 1.35 -2.47 -0.69; O -1.77 -1.16 -1.99; O 1.89 2.15 0.53; Zn 2.58 -1.42 0.41; Zn 1.72 1.21 2.24; O -1.38 2.77 -0.26; O 2.16 -0.66 2.22; O -0.14 1.88 2.62; O -2.96 0.14 1.43; Zn 0.26 3.21 0.91; Zn -0.08 -3.42 0.38", "H's_wavenumbers_cm⁻¹": [3672, 782, 693], "formation_energy_eV": {"r²SCAN": -0.93, "HSE06": -0.77, "DD-PBE0": -0.48, "HISS": -0.53, "HSE06, relaxed": -0.72}, "of_which_the_images'_correction_in_r²SCAN_eV": 0.08, "to_add_for_a_free_energy_eV": {"for its H, against 0.05 bar of H₂": {"100 °C": 0.43}}}, {"charge": "0", "searched_without": "any start from the hydroxyl beside trapped electrons, which with one electron may be a form too, and the lowest", "starting_structures": "2, of which 2 gave electrons to the conduction band", "no_form": "r²SCAN found none here, and the hybrids weren't tried."}, {"charge": "−1", "searched_as": "H⁻ on metal", "starting_structures": "45, of which 10 went to another place or bonding and 13 gave electrons to the conduction band", "hydrogen_is": "H on metal", "hydrogen": [{"nearest_O_Å": 2.278, "its_metals": "Zn at 1.57 Å (3 O), In at 1.91 Å (6 O), Zn at 2.12 Å (4 O)", "Bader_charge_e": -0.42}], "from_the_chosen_site_Å": 2.4, "film's_change": {"furthest_move": "O by 0.69 Å", "move_over_0.5_Å": "1 O", "bonds_broken": "1 In–O and 1 Zn–O", "bonds_made": "1 In–O and 1 Zn–O"}, "atoms_within_3.5_Å_xyz": "H 0.00 0.00 0.00; Zn 1.13 -1.05 0.28; In -1.13 1.26 0.89; Zn -1.32 -1.21 -1.15; O -1.82 0.75 -1.15; O 1.00 2.26 0.13; O -0.68 -0.62 2.31; O 0.64 -1.79 -1.67; Zn 1.82 1.25 -1.41; O 2.70 -0.32 -0.60; Zn -0.82 1.90 -2.45; O 1.64 -2.29 1.58; O 0.78 1.01 -3.05; O -1.57 -2.92 -0.20", "H's_wavenumbers_cm⁻¹": [1888, 866, 541], "highest_filled_Kohn–Sham_level_with_over_8%_on_H,_where_near_or_over_the_valence_edge_eV": {"r²SCAN": -0.51, "HSE06": -1.4, "DD-PBE0": -2.07, "HISS": -2.18, "HSE06, relaxed": -1.47}, "formation_energy_eV": {"r²SCAN": 2.09, "HSE06": 1.96, "DD-PBE0": 1.66, "HISS": 1.54, "HSE06, relaxed": 1.92}, "of_which_the_images'_correction_in_r²SCAN_eV": 0.11, "a_lower_form_one_hop_away": {"hop": "H moves among the metals", "barrier_in_r²SCAN_eV": 0.25, "formation_energy_eV": {"r²SCAN": 2.0, "HSE06": 1.95, "DD-PBE0": 1.64, "HISS": 1.66, "HSE06, relaxed": 1.9}}, "to_add_for_a_free_energy_eV": {"for its H, against 0.05 bar of H₂": {"100 °C": 0.32, "250 °C": 0.44}}}, {"charge": "−1", "searched_as": "a hydroxyl beside two trapped electrons", "starting_structures": "101, of which 11 went to another place or bonding and 74 gave electrons to the conduction band", "hydrogen_is": "a hydroxyl", "hydrogen": [{"nearest_O_Å": 0.98, "next_O_Å": 1.8, "between_those_O_Å": 2.78, "nearest_O's_metals": "Zn at 1.99 Å (4 O), In at 2.23 Å (6 O), In at 2.35 Å (5 O)", "Bader_charge_e": 0.58}], "trapped_electrons": {"of_the_highest_filled_level": "In with 4 O has 15% (and gains 0.56 e), In with 5 O has 10% (and gains 0.31 e)", "closest_of_those_metals": "In–In at 2.86 Å, against 3.42 in the perfect film"}, "from_the_chosen_site_Å": 2.79, "film's_change": {"furthest_move": "O by 1.10 Å", "move_over_0.5_Å": "1 O, 1 Zn and 1 In", "bonds_broken": "2 In–O and 2 Zn–O", "bonds_made": "1 In–O and 1 Zn–O"}, "atoms_within_3.5_Å_xyz": "H 0.00 0.00 0.00; O -0.29 0.78 -0.52; O 0.49 -1.55 0.77; Zn -1.42 -0.90 1.43; Zn 2.13 -0.67 0.15; Zn 0.52 2.57 -0.18; In 0.31 0.51 -2.65; O 2.26 0.16 -1.68; In -2.63 0.83 -0.77; O 0.04 -1.65 -2.37; O -2.30 0.88 1.55; O -2.63 -1.24 -0.16; Zn 0.72 -2.81 -0.80; O -0.01 0.63 3.15; Zn -1.78 -2.19 -1.67; O 2.79 0.14 1.76; Zn -1.14 2.17 2.47; O -1.78 1.12 -2.78", "H's_wavenumbers_cm⁻¹": [3372, 1046, 783], "trapped_electrons'_Kohn–Sham_level_eV": {"r²SCAN": 0.31, "HSE06": -0.11, "DD-PBE0": -0.72, "HISS": -0.46, "HSE06, relaxed": -0.41}, "formation_energy_eV": {"r²SCAN": 1.38, "HSE06": 1.18, "DD-PBE0": 0.9, "HISS": 0.99, "HSE06, relaxed": 1.14}, "of_which_the_images'_correction_in_r²SCAN_eV": 0.05, "to_add_for_a_free_energy_eV": {"for its H, against 0.05 bar of H₂": {"100 °C": 0.44}}, "relaxed_at_+1,_in_r²SCAN_at_the_lower_cutoff": {"over_the_form_given_at_+1_eV": 0.25, "film's_furthest_atom_from_its_first_place_Å": 0.51}}], "level_(+1/−1)_from_the_conduction_edge_eV": {"r²SCAN": 1.16, "HSE06": 0.98, "DD-PBE0": 0.69, "HISS": 0.76, "HSE06, relaxed": 0.93}, "that_level_with_each_form_at_−1_eV": {"searched as H⁻ on metal": {"r²SCAN": 1.51, "HSE06": 1.37, "DD-PBE0": 1.07, "HISS": 1.03, "HSE06, relaxed": 1.32}, "searched as a hydroxyl beside two trapped electrons": {"r²SCAN": 1.16, "HSE06": 0.98, "DD-PBE0": 0.69, "HISS": 0.76, "HSE06, relaxed": 0.93}}, "that_level_with_the_lower_forms_one_hop_away_eV": {"r²SCAN": 1.16, "HSE06": 0.98, "DD-PBE0": 0.69, "HISS": 0.76, "HSE06, relaxed": 0.93}, "stable_charge_at_the_conduction_edge,_before_any_hop": {"r²SCAN": "+1", "HSE06": "+1", "DD-PBE0": "+1", "HISS": "+1", "HSE06, relaxed": "+1"}, "those_methods_agree_on_it": true, "notes": ["In the second form at −1, in r²SCAN and HSE06, the highest filled level lies over the conduction edge or within 0.3 eV of it, so in a larger cell the band may take its electrons."], "note_on_the_runs": "A run of rough relaxations has up to four, with the time of all and the steps of the longest.", "run_times": ["rough r²SCAN relaxations of a search, in our DFT code, 29 runs (156 to 157 atoms): 36 to 393 s each on 8 vCPUs (AMD EPYC).", "relaxations with a learned potential, and not DFT, 2 runs (157 atoms): 7 to 20 s each on one shared H100.", "r²SCAN relaxation and single point, in our DFT code, 4 runs (156 to 157 atoms): 125 to 545 s each on 8 vCPUs (AMD EPYC, Intel Xeon).", "single points in HSE06, DD-PBE0, HISS, with the search for lower states, in our DFT code, 2 runs (157 atoms): 813 to 1,152 s each on 16 vCPUs (AMD EPYC, Intel Xeon).", "HSE06 relaxation and single point, in our DFT code, 2 runs (157 atoms): 467 to 939 s each on 16 vCPUs (Intel Xeon).", "r²SCAN force constants by finite differences, in our DFT code, 3 runs (157 atoms): 534 to 926 s each on 8 vCPUs (Intel Xeon).", "rough r²SCAN relaxations of a search, in our DFT code, 30 runs (156 to 157 atoms): 66 to 1,559 s each on 4 vCPUs (AMD EPYC, Intel Xeon).", "the molecule H₂ in each method, in our DFT code (2 atoms): 80 s on one H200.", "single points in HSE06, DD-PBE0, HISS, with the search for lower states, in our DFT code (157 atoms): 41 s on one H100.", "HSE06 relaxation and single point, in our DFT code (157 atoms): 23 s on one H100.", "single points in HSE06, DD-PBE0, HISS, with the search for lower states, in our DFT code (156 atoms): 35 s on one H200.", "HSE06 relaxation and single point, in our DFT code (156 atoms): 18 s on one H200.", "single points in r²SCAN, HSE06, DD-PBE0, HISS, with the search for lower states, in our DFT code (156 atoms): 93 s on one H200.", "single points in HSE06, with the search for lower states, in our DFT code (156 atoms): 37 s on one H200."]}